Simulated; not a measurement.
{"series": "Responses to fields and strains: Fluorite oxides with 2 Ce on cation sites, in a cell of 32 formula units, as a (111) film at -2% strain", "what_changes": "the host", "about": "These values are gathered from the members' own records, and the series may have further members that aren't given here. A pair of members is compared in the methods that have both. The methods disagree on it if two put it in opposite orders, each by more than any stated margin, and it's otherwise too close to tell if one is within that margin. Signs are counted likewise. A percentage is null where the mean size is within the margin. Agreement between methods doesn't show that they're right.", "quantities": [{"quantity": "the polar phase's static permittivity normal to the film", "methods_and_checks": ["DFT, for one domain at 0 K, from structures that the learned potential PET-MAD proposed. Each functional has its own relaxations. Against measurements, the static permittivity of stress-free cells in r²SCAN+rVV10 had errors of −31 to +145% (8 values) in HfO2 and its alloys and −11 to +27% (6 values) in ZrO2 and its alloys."], "members": [{"member": "Hf0.5Zr0.5O2", "r²SCAN+rVV10": 24.5, "r²SCAN": 25.4, "PBEsol": 26.0, "LDA": 24.4}, {"member": "HfO2", "r²SCAN+rVV10": 22.6, "r²SCAN": 23.4, "PBEsol": 24.1, "LDA": 22.8}, {"member": "ZrO2", "r²SCAN+rVV10": 26.6, "r²SCAN": 27.6, "PBEsol": 28.1, "LDA": 26.2}], "agreement": {"margin": 0.3, "all methods": {"on_each_member's_sign": {"agree": 3, "disagree": 0}, "on_each_pair's_order": {"agree": 3, "disagree": 0}}, "r²SCAN against r²SCAN+rVV10": {"on_each_member's_sign": {"agree": 3, "disagree": 0}, "on_each_pair's_order": {"agree": 3, "disagree": 0}, "mean_difference": 0.9, "mean_absolute_difference_as_percent_of_the_mean_size": 3.7, "mean_absolute_difference_in_changes_between_members_as_percent_of_their_mean_size": 5.0}, "PBEsol against r²SCAN+rVV10": {"on_each_member's_sign": {"agree": 3, "disagree": 0}, "on_each_pair's_order": {"agree": 3, "disagree": 0}, "mean_difference": 1.5, "mean_absolute_difference_as_percent_of_the_mean_size": 6.1, "mean_absolute_difference_in_changes_between_members_as_percent_of_their_mean_size": 0.0}, "LDA against r²SCAN+rVV10": {"on_each_member's_sign": {"agree": 3, "disagree": 0}, "on_each_pair's_order": {"agree": 3, "disagree": 0}, "mean_difference": -0.1, "mean_absolute_difference_as_percent_of_the_mean_size": 0.9, "mean_absolute_difference_in_changes_between_members_as_percent_of_their_mean_size": 15.0}}}, {"quantity": "the polar phase's e33, in C/m²", "methods_and_checks": ["DFT, for one domain at 0 K, from structures that the learned potential PET-MAD proposed. Each functional has its own relaxations. Signs are for an axis along the polarisation, as counted from the fluorite structure. This quantity wasn't checked against measurements in HfO2 or ZrO2."], "members": [{"member": "Hf0.5Zr0.5O2", "r²SCAN+rVV10": -1.99, "r²SCAN": -1.73, "PBEsol": -1.88, "LDA": -2.17}, {"member": "HfO2", "r²SCAN+rVV10": -1.8, "r²SCAN": -1.58, "PBEsol": -1.71, "LDA": -1.93}, {"member": "ZrO2", "r²SCAN+rVV10": -2.3, "r²SCAN": -2.0, "PBEsol": -2.17, "LDA": -2.54}], "agreement": {"margin": 0.015, "all methods": {"on_each_member's_sign": {"agree": 3, "disagree": 0}, "on_each_pair's_order": {"agree": 3, "disagree": 0}}, "r²SCAN against r²SCAN+rVV10": {"on_each_member's_sign": {"agree": 3, "disagree": 0}, "on_each_pair's_order": {"agree": 3, "disagree": 0}, "mean_difference": 0.26, "mean_absolute_difference_as_percent_of_the_mean_size": 12.8, "mean_absolute_difference_in_changes_between_members_as_percent_of_their_mean_size": 16.0}, "PBEsol against r²SCAN+rVV10": {"on_each_member's_sign": {"agree": 3, "disagree": 0}, "on_each_pair's_order": {"agree": 3, "disagree": 0}, "mean_difference": 0.11, "mean_absolute_difference_as_percent_of_the_mean_size": 5.4, "mean_absolute_difference_in_changes_between_members_as_percent_of_their_mean_size": 8.0}, "LDA against r²SCAN+rVV10": {"on_each_member's_sign": {"agree": 3, "disagree": 0}, "on_each_pair's_order": {"agree": 3, "disagree": 0}, "mean_difference": -0.183, "mean_absolute_difference_as_percent_of_the_mean_size": 9.0, "mean_absolute_difference_in_changes_between_members_as_percent_of_their_mean_size": 22.0}}}, {"quantity": "the polar phase's d33 with its plane clamped, in pm/V", "methods_and_checks": ["DFT, for one domain at 0 K, from structures that the learned potential PET-MAD proposed. Each functional has its own relaxations. Signs are for an axis along the polarisation, as counted from the fluorite structure. This quantity wasn't checked against measurements in HfO2 or ZrO2."], "members": [{"member": "Hf0.5Zr0.5O2", "r²SCAN+rVV10": -3.81, "r²SCAN": -4.18, "PBEsol": -3.77, "LDA": -3.32}, {"member": "HfO2", "r²SCAN+rVV10": -3.16, "r²SCAN": -3.52, "PBEsol": -3.19, "LDA": -2.74}, {"member": "ZrO2", "r²SCAN+rVV10": -4.53, "r²SCAN": -4.93, "PBEsol": -4.42, "LDA": -4.0}], "agreement": {"margin": 0.05, "all methods": {"on_each_member's_sign": {"agree": 3, "disagree": 0}, "on_each_pair's_order": {"agree": 3, "disagree": 0}}, "r²SCAN against r²SCAN+rVV10": {"on_each_member's_sign": {"agree": 3, "disagree": 0}, "on_each_pair's_order": {"agree": 3, "disagree": 0}, "mean_difference": -0.377, "mean_absolute_difference_as_percent_of_the_mean_size": 9.8, "mean_absolute_difference_in_changes_between_members_as_percent_of_their_mean_size": 2.9}, "PBEsol against r²SCAN+rVV10": {"on_each_member's_sign": {"agree": 3, "disagree": 0}, "on_each_pair's_order": {"agree": 3, "disagree": 0}, "mean_difference": 0.04, "mean_absolute_difference_as_percent_of_the_mean_size": 1.6, "mean_absolute_difference_in_changes_between_members_as_percent_of_their_mean_size": 10.2}, "LDA against r²SCAN+rVV10": {"on_each_member's_sign": {"agree": 3, "disagree": 0}, "on_each_pair's_order": {"agree": 3, "disagree": 0}, "mean_difference": 0.48, "mean_absolute_difference_as_percent_of_the_mean_size": 12.5, "mean_absolute_difference_in_changes_between_members_as_percent_of_their_mean_size": 8.0}}}, {"quantity": "the tetragonal phase's static permittivity normal to the film, with its fourfold axis at about 55° to the film's normal", "methods_and_checks": ["DFT, for one domain at 0 K, from structures that the learned potential PET-MAD proposed. Each functional has its own relaxations. Against measurements, the static permittivity of stress-free cells in r²SCAN+rVV10 had errors of −31 to +145% (8 values) in HfO2 and its alloys and −11 to +27% (6 values) in ZrO2 and its alloys."], "members": [{"member": "Hf0.5Zr0.5O2", "note": "In every method the tetragonal cell has distorted with the cell's own period, and only 3 to 20% of the Hf and Zr that could have eight bonds keep them. That can halve its permittivity.", "r²SCAN+rVV10": 24.3, "r²SCAN": 24.4, "PBEsol": 24.6, "LDA": 28.6}, {"member": "HfO2", "note": "In every method the tetragonal cell has distorted with the cell's own period, and only 7% of the Hf and Zr that could have eight bonds keep them. That can halve its permittivity.", "r²SCAN+rVV10": 19.5, "r²SCAN": 21.9, "PBEsol": 20.5, "LDA": 19.8}, {"member": "ZrO2", "note": "In r²SCAN the tetragonal cell has distorted with the cell's own period, and only 13% of the Hf and Zr that could have eight bonds keep them. That can halve its permittivity. The other methods are in a less distorted form.", "r²SCAN+rVV10": 62.2, "r²SCAN": 20.6, "PBEsol": 66.2, "LDA": 47.2}], "agreement": {"margin": 0.2, "all methods": {"on_each_member's_sign": {"agree": 3, "disagree": 0}, "on_each_pair's_order": {"agree": 1, "disagree": 2}}, "r²SCAN against r²SCAN+rVV10": {"on_each_member's_sign": {"agree": 3, "disagree": 0}, "on_each_pair's_order": {"agree": 1, "disagree": 2}, "mean_difference": -13.0, "mean_absolute_difference_as_percent_of_the_mean_size": 41.6, "mean_absolute_difference_in_changes_between_members_as_percent_of_their_mean_size": 103.0}, "PBEsol against r²SCAN+rVV10": {"on_each_member's_sign": {"agree": 3, "disagree": 0}, "on_each_pair's_order": {"agree": 3, "disagree": 0}, "mean_difference": 1.77, "mean_absolute_difference_as_percent_of_the_mean_size": 5.0, "mean_absolute_difference_in_changes_between_members_as_percent_of_their_mean_size": 8.7}, "LDA against r²SCAN+rVV10": {"on_each_member's_sign": {"agree": 3, "disagree": 0}, "on_each_pair's_order": {"agree": 3, "disagree": 0}, "mean_difference": -3.47, "mean_absolute_difference_as_percent_of_the_mean_size": 18.5, "mean_absolute_difference_in_changes_between_members_as_percent_of_their_mean_size": 45.2}}}]}